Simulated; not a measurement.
{"formula": "CoP3", "space_group": "Im-3", "property": "the band gap in LAK, TASK, mTASK or HLE17, semilocal stand-ins for a hybrid", "method": {"name": "a meta-GGA made for gaps, starting from the crystal as relaxed in r²SCAN", "program": "VASP 6.6.1", "settings": {"functional": "LAK"}, "run_in": "LAK", "in_general": "Each meta-GGA is self-consistent on the ground state's structure and magnetic order, without spin–orbit coupling. In our tests against measured gaps, mean errors for s–p semiconductors and wide-gap insulators were: TASK +0.1 and −0.5 eV, mTASK +0.4 and +0.5, LAK −0.2 and −2.4, HLE17 −0.3 and −1.7, and r²SCAN −0.6 and −2.5. All were low for oxides with empty d shells, and TASK averaged −0.7 in oxides and fluorides. VASP gives the levels, and our own scripts find the band edges. Any check in GPAW calls Libxc through a wrapper of our own for LAK and HLE17, and makes some of its PAW files afresh."}, "structure": {"cell": {"a": 7.69}, "sites": [["Co", "8c", 0.25, 0.25, 0.25], ["P", "24g", 0, 0.1455, 0.3479]], "relaxed_in": "r²SCAN", "starting_structure": "a measured one from the Crystallography Open Database"}, "values": {"band_gap_in_LAK_in_eV": 0.17, "excess_of_the_least_direct_gap_over_the_band_gap_in_LAK_in_eV": 0.18}, "notes_on_the_results": {"notes": ["Band gap in LAK, by VASP, on the structure that r²SCAN gave: 0.17 eV, indirect, from Γ to H. The least direct gap is 0.36 eV, at Γ.", "Band gap in r²SCAN itself, by our DFT code in the ground state: none, as the valence and conduction bands overlap, by at least 0.07 eV. The valence bands' top is at Γ, and the conduction bands' bottom at a point near k = (0.27, 0, 0). Here k is in the reciprocal axes of the conventional cell."]}, "run_times": {"this_calculation": ["VASP, LAK ground state and band-edge search (16 atoms, 5×5×5 k-mesh): 6.7 min on 16 vCPUs (AMD EPYC)."]}}